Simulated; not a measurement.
{"formula": "KGdP2O7·2H2O", "space_group": "P2_1/c", "property": "electric field gradients and quadrupole couplings", "method": {"name": "r²SCAN", "program": "dft", "known_error": "In our tests on 74 crystals, none a known magnet or with a U, 83 quadrupole couplings lay typically 10% from the measured ones, but small ones can be far off, and in four salts with nearly degenerate d orbitals Fe's Mössbauer splittings were mostly 1.6 to 3 times too large."}, "notes": ["The gradients are for atoms at rest. Vzz is the tensor's principal value of largest size. A coupling is the size of eQVzz/h, for the isotope's tabulated quadrupole moment Q (Stone, IAEA, INDC(NDS)-0833, 2021). A site's number counts its element's sites in the structure's order.", "Spin–orbit coupling is left out, which can move the gradients at and beside Gd. In our tests it moved some heavy elements' by next to nothing, and Bi's in Bi₂Se₃ by over half.", "The gradient at Gd is less sure than the known error says: in our tests on three metals, Gd's was 0.4 to 1.6 times the measured one.", "The gradients are those of the magnetic state, whose order, uneven filling of the orbitals or slight distortion can give a site a gradient or an asymmetry that the structure's symmetry forbids. Where it makes a site's atoms differ, the largest is given. An NQR line leaves out the hyperfine field of that order, which would split it.", "Our tests had no ²H. Where water or a CH₃, NH₃ or NH₄ group turns, a measured coupling is an average, and can be far smaller.", "The remaining notes are on the crystal's structure and ground state.", "The gap in r²SCAN is typically 20 to 30% too narrow, by our tests.", "r²SCAN can choose the wrong magnetic order, or give one to a crystal that really has none."], "caution": "The crystal's structure or ground state is in some doubt; see the notes after the results.", "structure": {"cell": {"a": 7.76, "b": 10.511, "c": 10.23, "beta": 93}, "sites": [["K", "4e", 0.2485, 0.2213, 0.3485], ["Gd", "4e", 0.2482, 0.6187, 0.1685], ["H", "4e", 0.0366, 0.1918, 0.0422], ["H", "4e", 0.0778, 0.0776, 0.1321], ["H", "4e", 0.2089, 0.4923, 0.456], ["H", "4e", 0.3436, 0.605, 0.4576], ["P", "4e", 0.1082, 0.6044, 0.8331], ["P", "4e", 0.4686, 0.654, 0.8765], ["O", "4e", -0.011, 0.5142, 0.2121], ["O", "4e", 0.0854, 0.7121, 0.735], ["O", "4e", 0.075, 0.646, 0.9719], ["O", "4e", 0.1223, 0.1251, 0.0589], ["O", "4e", 0.2741, 0.5495, 0.4009], ["O", "4e", 0.3091, 0.5587, 0.8339], ["O", "4e", 0.3691, 0.076, 0.635], ["O", "4e", 0.4394, 0.6955, 0.016], ["O", "4e", 0.4586, 0.7354, 0.2816]], "relaxed_in": "r²SCAN", "starting_structure": "a calculated one from the Materials Project"}, "values": {"sites": {"K": {"Vzz_1e21_V_per_m2": -2.76, "asymmetry": 0.29, "Vzz_axis": "at 37° to its shortest bond (to O)", "isotope": "39K", "quadrupole_coupling_size_MHz": 4.03, "highest_NQR_line_MHz": 2.04}, "Gd": {"Vzz_1e21_V_per_m2": 7.43, "asymmetry": 0.32, "isotope": "155Gd", "quadrupole_coupling_size_MHz": 228, "highest_NQR_line_MHz": 116}, "H1": {"Vzz_1e21_V_per_m2": 3.65, "asymmetry": 0.15, "isotope": "2H", "quadrupole_coupling_size_MHz": 0.252, "highest_NQR_line_MHz": 0.199}, "H2": {"Vzz_1e21_V_per_m2": 3.52, "asymmetry": 0.13, "isotope": "2H", "quadrupole_coupling_size_MHz": 0.243, "highest_NQR_line_MHz": 0.19}, "H3": {"Vzz_1e21_V_per_m2": 3.3, "asymmetry": 0.15, "isotope": "2H", "quadrupole_coupling_size_MHz": 0.228, "highest_NQR_line_MHz": 0.18}, "H4": {"Vzz_1e21_V_per_m2": 4.13, "asymmetry": 0.12, "isotope": "2H", "quadrupole_coupling_size_MHz": 0.285, "highest_NQR_line_MHz": 0.222}, "P1": {"Vzz_1e21_V_per_m2": 5.92, "asymmetry": 0.04}, "P2": {"Vzz_1e21_V_per_m2": 6.14, "asymmetry": 0.01}, "O1": {"Vzz_1e21_V_per_m2": 8.42, "asymmetry": 0.3, "isotope": "17O", "quadrupole_coupling_size_MHz": 5.21, "highest_NQR_line_MHz": 1.54}, "O2": {"Vzz_1e21_V_per_m2": 8.32, "asymmetry": 0.17, "isotope": "17O", "quadrupole_coupling_size_MHz": 5.15, "highest_NQR_line_MHz": 1.54}, "O3": {"Vzz_1e21_V_per_m2": 8.49, "asymmetry": 0.28, "isotope": "17O", "quadrupole_coupling_size_MHz": 5.25, "highest_NQR_line_MHz": 1.55}, "O4": {"Vzz_1e21_V_per_m2": -14.0, "asymmetry": 0.77, "isotope": "17O", "quadrupole_coupling_size_MHz": 8.66, "highest_NQR_line_MHz": 2.38}, "O5": {"Vzz_1e21_V_per_m2": -14.6, "asymmetry": 0.76, "isotope": "17O", "quadrupole_coupling_size_MHz": 9.06, "highest_NQR_line_MHz": 2.5}, "O6": {"Vzz_1e21_V_per_m2": 11.8, "asymmetry": 0.69, "isotope": "17O", "quadrupole_coupling_size_MHz": 7.29, "highest_NQR_line_MHz": 2.03}, "O7": {"Vzz_1e21_V_per_m2": 8.46, "asymmetry": 0.19, "isotope": "17O", "quadrupole_coupling_size_MHz": 5.24, "highest_NQR_line_MHz": 1.56}, "O8": {"Vzz_1e21_V_per_m2": 8.01, "asymmetry": 0.15, "isotope": "17O", "quadrupole_coupling_size_MHz": 4.96, "highest_NQR_line_MHz": 1.48}, "O9": {"Vzz_1e21_V_per_m2": 8.48, "asymmetry": 0.28, "isotope": "17O", "quadrupole_coupling_size_MHz": 5.25, "highest_NQR_line_MHz": 1.55}}}, "ground_state": {"method": "r²SCAN", "program": "dft", "energy_above_hull_meV_per_atom": 21, "magnetic_order": "ferromagnetic", "kind_of_order_is_decided_in_this_method": false}, "notes_on_the_results": {"notes": ["The remaining notes are on the crystal's structure and ground state.", "Learned potentials relaxed some other structures of this formula and put them higher, and DFT didn't calculate them, so one may still be lower.", "The magnetic order is undecided, since the lowest states are too close to rank with confidence."]}, "run_times": {"this_property": ["r²SCAN single point with electric field gradients (68 atoms, 54 k-points, spin-polarised): 2.3 min on 16 vCPUs (AMD EPYC)."]}}